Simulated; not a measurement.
{"formula": "Hf3CuAu2Zn3", "space_group": "P-62m", "property": "relaxed structure and formation energy", "method": {"name": "r²SCAN", "program": "our DFT code", "known_error": "On alloys and other crystals with few anions or none in our tests, it missed measured formation enthalpies by 0.05 eV per atom and volumes by 1.5% on average. Its competing phases and elements may have used any of our builds. Put on one zero, their energies agreed within 0.13 meV per atom in nine of ten, but about one magnetic run in fifty ended in another state."}, "notes": ["A learned potential took the relaxation's first steps, and DFT finished it. No distortion of lower symmetry was looked for, except any that an order of spins or orbitals brings, so the crystal may be unstable against one.", "The values with spin–orbit coupling rest on a further run, with no atom moved. All the others leave it out. In our tests on six compounds, our DFT code and VASP differed by 0.01 eV per atom on average in the coupling's effect on the formation energy.", "The hull is built from a list of measured and predicted phases of these elements, in the same method. Most of those were relaxed by a learned potential and then loosely by DFT, which in a few left the potential's cell as it was.", "In our tests the cohesive energies of 22 transition metals missed by 0.4 eV per atom on average, and a compound carries its elements' errors in proportion.", "The states at the Fermi level are averaged over about 0.1 eV.", "The formation energy is relative to hcp Hf, fcc Cu, fcc Au and hcp Zn.", "Our list of phases has no other structure of this formula, so none was compared."], "structure": {"cell": {"a": 7.158, "c": 3.463}, "sites": [["Hf", "3f", 0.3893, 0, 0], ["Cu", "1a", 0, 0, 0], ["Au", "2d", "1/3", "2/3", 0.5], ["Zn", "3g", 0.7473, 0, 0.5]], "relaxed_in": "r²SCAN", "before_relaxation": {"source": "a calculated one from the Open Quantum Materials Database", "space_group": "P-62m", "cell": {"a": 7.238, "c": 3.461}, "sites": [["Hf", "3f", 0.3892, 0, 0], ["Cu", "1a", 0, 0, 0], ["Au", "2d", "1/3", "2/3", 0.5], ["Zn", "3g", 0.7441, 0, 0.5]]}}, "values": {"formation_energy_eV_per_atom": -0.391, "energy_above_hull_meV_per_atom": 7, "cohesive_energy_eV_per_atom": 4.2, "band_gap_eV": 0.0, "states_at_fermi_level_per_eV_per_atom": 0.26, "unenhanced_sommerfeld_coefficient_mJ_per_K2_per_mol_of_atoms": 0.61, "density_g_per_cm3": 12.85, "volume_Å3_per_atom": 17.08, "magnetic_order": "none", "formation_energy_with_spin_orbit_eV_per_atom": -0.421, "band_gap_with_spin_orbit_eV": 0.0, "states_at_fermi_level_with_spin_orbit_per_eV_per_atom": 0.25, "dimensions_of_bonding": 3, "is_polar": false, "nearest_neighbours_Å": {"Cu–Zn": 2.5, "Au–Zn": 2.72, "Hf–Cu": 2.79}, "neighbours": {"Hf": "1 Cu at 2.79 Å, 4 Au at 2.81 Å, 6 Zn (4 at 3.00 and 2 at 3.09 Å) and 2 Hf at 3.46 Å", "Cu": "6 Zn at 2.50 Å and 3 Hf at 2.79 Å", "Au": "3 Zn at 2.72 Å and 6 Hf at 2.81 Å", "Zn": "2 Cu at 2.50 Å, 2 Au at 2.72 Å and 6 Hf (4 at 3.00 and 2 at 3.09 Å)"}, "shortest_distances_of_other_pairs_Å": {"Zn–Zn": 3.13, "Cu–Cu": 3.46, "Au–Au": 3.46}, "lowest_mixture_of_other_formulas": [{"formula": "HfAuZn", "space_group": "P-62m", "share_of_atoms": 0.667, "formation_energy_eV_per_atom": -0.469, "structure_is_from": "OQMD"}, {"formula": "HfCuZn", "space_group": "P-62m", "share_of_atoms": 0.333, "formation_energy_eV_per_atom": -0.256, "structure_is_from": "Alexandria"}], "energy_above_that_mixture_meV_per_atom": 7}, "notes_on_the_results": {"notes": ["No lower state came from starting with parallel spins. The first, coarse run had moments, which died in the relaxation."]}, "run_times": {"relaxation_and_ground_state": ["The learned potential PET-MAD, first guess at the structure, which DFT may not use (9 atoms): 12 s on 4 vCPUs (AMD EPYC).", "Our DFT code, r²SCAN single point, 5 runs (9 atoms): from 13 s (250 k-points, light settings) to 24 s (686 k-points) on 4 vCPUs (AMD EPYC), summing to 96 s.", "Our DFT code, r²SCAN relaxation, 2 runs (9 atoms, 275 k-points, spin-polarised, 7 steps): 19 to 22 s each on 16 vCPUs (AMD EPYC).", "Our DFT code, r²SCAN single point with band energies (9 atoms, 396 k-points, bands at 140 k-points): 14 s on 16 vCPUs (AMD EPYC).", "Our DFT code, r²SCAN single point with density of states (9 atoms, 144 k-points, 1,152-point k-mesh for the density of states): 20 s on 4 vCPUs (AMD EPYC).", "Our DFT code, r²SCAN+SOC single point with density of states (9 atoms, 144 k-points, 1,152-point k-mesh for the density of states): 27 s on 16 vCPUs (AMD EPYC).", "Together these used 30 vCPU-minutes."]}}